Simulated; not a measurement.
{"formula": "CsTlSnSe2", "space_group": "C2/m", "property": "electric field gradients and quadrupole couplings", "method": {"name": "r²SCAN+rVV10", "program": "dft", "known_error": "In our tests on 74 crystals, 83 quadrupole couplings of various elements lay typically 10% from the measured ones, and within 25% four times in five, though small ones can be far off."}, "notes": ["The gradients are for atoms at rest. Vzz is the tensor's principal value of largest size. A coupling is the size of eQVzz/h, for the isotope's tabulated quadrupole moment Q (Stone, IAEA, INDC(NDS)-0833, 2021). A site's number counts its element's sites in the structure's order.", "Spin–orbit coupling is left out, which can move the gradients at and beside Tl and Sn. In our tests it moved some heavy elements' by next to nothing, and Bi's in Bi₂Se₃ by over half.", "We haven't compared a gradient at Tl with measurement, so the known error doesn't cover it.", "The remaining notes are on the crystal's structure and ground state.", "Without spin–orbit coupling, a narrow gap in r²SCAN+rVV10 of a compound of Sb, Te, Hg or Tl can be too wide as well as too narrow."], "caution": "Some of these results are doubtful; see the notes after them.", "structure": {"cell": {"a": 17.015, "b": 4.255, "c": 12.295, "beta": 126}, "sites": [["Cs", "4i", 0.2342, 0, 0.1983], ["Tl", "4i", 0.0999, 0, 0.4633], ["Sn", "4i", 0.4642, 0, 0.1175], ["Se", "4i", 0.1046, 0, 0.818], ["Se", "4i", 0.3573, 0, 0.6638]], "relaxed_in": "r²SCAN+rVV10", "starting_structure": "a calculated one from the Alexandria database"}, "values": {"sites": {"Cs": {"Vzz_1e21_V_per_m2": -8.47, "asymmetry": 0.24, "Vzz_axis": "at 42° to its shortest bond (to Se)", "isotope": "133Cs", "quadrupole_coupling_size_MHz": 0.702, "highest_NQR_line_MHz": 0.15}, "Tl": {"Vzz_1e21_V_per_m2": 15.5, "asymmetry": 0.94}, "Sn": {"Vzz_1e21_V_per_m2": -18.4, "asymmetry": 0.13}, "Se1": {"Vzz_1e21_V_per_m2": -16.1, "asymmetry": 0.85}, "Se2": {"Vzz_1e21_V_per_m2": 16.9, "asymmetry": 0.1}}}, "ground_state": {"method": "r²SCAN+rVV10", "program": "dft", "energy_above_hull_meV_per_atom": 51, "magnetic_order": "none"}, "notes_on_the_results": {"notes": ["Where the asymmetry is near 1, Vzz's sign and axis say little.", "The remaining notes are on the crystal's structure and ground state.", "The crystal's strongest bonds, judged by their lengths, formed layers before its relaxation, and now form a three-dimensional network."]}, "run_times": {"this_property": ["r²SCAN+rVV10 single point with electric field gradients (10 atoms, 120 k-points): 24 s on 16 vCPUs (Intel Xeon)."]}}